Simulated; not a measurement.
{"formula": "Pt4AuZn5", "space_group": "P4/mmm", "property": "Bader charges", "method": {"name": "r²SCAN, with Bader's analysis of the density", "program": "our DFT code", "known_error": "In our tests on over 100 crystals, our DFT code's and VASP's mean charges of an element differed by 0.01 e in the median, and by about 0.3 e at most, in perchlorates, where our DFT code's match a calculation with all the electrons."}, "notes": ["A Bader charge is not an oxidation state: in a salt it's usually smaller, and in an alloy it also counts how the atoms share the space.", "Our own script averages the atoms' charges, and gives any maximum of the density on a bond between two like atoms of a non-metal or metalloid to those atoms.", "Electrons between the atoms, as in an electride, count as an atom's unless the density has a maximum there.", "The values leave out spin–orbit coupling."], "values": {"mean_charges_e": {"Pt": -0.69, "Au": -0.51, "Zn": 0.65}, "mean_basin_volumes_Å3": {"Pt": 18.3, "Au": 19.5, "Zn": 10.4}}, "structure": {"cell": {"a": 2.859, "c": 17.697}, "sites": [["Pt", "2g", 0, 0, 0.2055], ["Pt", "2g", 0, 0, 0.402], ["Au", "1a", 0, 0, 0], ["Zn", "1d", 0.5, 0.5, 0.5], ["Zn", "2h", 0.5, 0.5, 0.1098], ["Zn", "2h", 0.5, 0.5, 0.3046]], "relaxed_in": "r²SCAN", "starting_structure": "a calculated one from the Alexandria database"}, "ground_state": {"method": "r²SCAN", "program": "our DFT code", "energy_above_hull_meV_per_atom": 4, "magnetic_order": "none"}, "run_times": {"this_property": ["Our DFT code, r²SCAN single point with Bader charges (10 atoms, 576 k-points): 30 s on 4 vCPUs (AMD EPYC)."]}}